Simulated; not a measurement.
{"formula": "Y2Ni2Si3", "space_group": "Cmcm", "property": "electric field gradients and quadrupole couplings", "method": {"name": "r²SCAN", "program": "our DFT code", "known_error": "In our tests on 74 crystals, 83 quadrupole couplings of various elements lay typically 10% from the measured ones, and within 25% four times in five, though small ones can be far off."}, "notes": ["The gradients are for atoms at rest. Vzz is the tensor's principal value of largest size. A coupling is the size of eQVzz/h, for the isotope's tabulated quadrupole moment Q (Stone, IAEA, INDC(NDS)-0833, 2021). A site's number counts its element's sites in the structure's order.", "The gradient at Ni is less sure than the known error says. In our repeats of gradients over 0.3 × 10²¹ V/m² that passed our other checks, our DFT code's and VASP's sizes differed by over a quarter at 17 of 48 sites of Ni and 12 of 44 of Ir, against 4% of all others."], "caution": "Some of these results are doubtful; see the notes after them.", "values": {"sites": {"Y1": {"Vzz_1e21_V_per_m2": -2.26, "asymmetry": 0.45}, "Y2": {"Vzz_1e21_V_per_m2": 2.88, "asymmetry": 0.51}, "Ni": {"Vzz_1e21_V_per_m2": -2.7, "asymmetry": 0.38, "Vzz_axis": "at 34° to its shortest bond (to Si)", "isotope": "61Ni", "quadrupole_coupling_size_MHz": 10.6, "highest_NQR_line_MHz": 5.42}, "Si1": {"Vzz_1e21_V_per_m2": -1.87, "asymmetry": 0.51}, "Si2": {"Vzz_1e21_V_per_m2": -2.13, "asymmetry": 0.67}}}, "structure": {"cell": {"a": 4.073, "b": 17.201, "c": 6.574}, "sites": [["Y", "4c", 0, 0.0529, 0.25], ["Y", "4c", 0, 0.8417, 0.25], ["Ni", "8f", 0, 0.3046, 0.5545], ["Si", "4c", 0, 0.2239, 0.25], ["Si", "8f", 0, 0.4359, 0.0668]], "relaxed_in": "r²SCAN", "starting_structure": "a calculated one from the Alexandria database"}, "ground_state": {"method": "r²SCAN", "program": "our DFT code", "energy_above_hull_meV_per_atom": 77, "magnetic_order": "none"}, "notes_on_the_results": {"notes": ["By Löwdin's projections, Ni's d orbitals hold 8.87 electrons, and dxy + dx²−y² − (dxz + dyz)/2 − dz² is −0.02, with z along the axis of Vzz. These counts move charge from anions to cations, so they compare only between sites with like neighbours, and to about 0.03 electron. A positive imbalance makes Vzz more positive, but uneven p orbitals, which aren't counted, often outweigh it.", "At Y1, Y2, Si1 and Si2, a coarser mesh of k-points may change the gradient by up to a quarter, or by 0.04 × 10²¹ V/m² where it is small."]}, "run_times": {"this_property": ["Our DFT code, r²SCAN single point with electric field gradients, 2 runs (14 atoms): 9 s (384 k-points) and 17 s (864 k-points) on 16 vCPUs (AMD EPYC).", "Our DFT code, r²SCAN single point (14 atoms, 384 k-points): 14 s on 16 vCPUs (AMD EPYC).", "Together these used 11 vCPU-minutes."]}}